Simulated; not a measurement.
{"formula": "Cd3ZnO4", "space_group": "Pmn2_1", "property": "point defect", "of": {"defect": "Al on Zn's site"}, "method": {"name": "r²SCAN supercell at one k-point, searched from several starting structures in PBEsol, relaxed in VASP, given its energies by single points in our DFT code, corrected for its size, and set against HSE06's band edges", "program": "VASP 6.6.1 for the supercells' structures, with our DFT code for their energies, our DFT code for the band edges and the permittivity, and pydefect 0.10.1 for the correction", "known_error": "Twenty donors' levels were 0.15 eV from measured ones on average, but the seven deeper than 0.1 eV were 0.4 off and the worst 1.4; formation energies were 0.5 eV off for Schottky and Frenkel pairs, nearly all in halides, and a like calculation of neutral oxygen vacancies was 0.8 eV off. All those tests but the oxygen vacancies' had VASP's energies for the supercells, and not our DFT code's. The cells weren't relaxed again in our DFT code, which would usually change the energies only slightly."}, "notes": ["Only the nearest neighbours are listed, so longer bonds may be left out.", "The remaining notes are on the crystal's structure and ground state.", "The gap of an oxide of Zn, Cd, In or tetravalent Sn in r²SCAN is often half the real one."], "caution": "Some of these results are doubtful; see the notes after them.", "structure": {"cell": {"a": 7.052, "b": 6.117, "c": 5.57}, "sites": [["Cd", "2a", 0, 0.1581, 0], ["Cd", "4b", 0.2477, 0.3307, 0.498], ["Zn", "2a", 0, 0.8292, 0.4963], ["O", "2a", 0, 0.1361, 0.6028], ["O", "2a", 0, 0.8259, 0.1433], ["O", "4b", 0.233, 0.6771, 0.6003]], "relaxed_in": "r²SCAN", "starting_structure": "a calculated one from the Alexandria database"}, "values": {"host_band_gap_eV": 1.3, "stable_charges": [1, 0], "further_charges_may_be_stable": true, "transition_levels": [{"charges": "+1/0", "above_valence_band_eV": 1.29, "below_conduction_band_eV": 0.01, "kind": "shallow donor"}], "formation_energy_with_fermi_level_at_valence_band_top_eV": {"+1": -2.14, "0": -0.85}, "formation_energy_with_fermi_level_in_mid_gap_eV": -1.49, "growth_for_these_energies": {"favours_the_defect": "most", "chemical_potentials_from_elements_at_0_K_eV": {"Al": -4.73, "Zn": -0.76}, "in_equilibrium_with": ["the phases into which the crystal would decompose, in its place", "elemental Cd", "solid CdO from the Materials Project", "solid ZnO from the Materials Project", "solid ZnAl₂O₄ from the Materials Project"]}}, "ground_state": {"method": "r²SCAN", "program": "our DFT code", "energy_above_hull_meV_per_atom": 62, "magnetic_order": "none"}, "notes_on_the_results": {"notes": ["Its formation energy is below zero at every Fermi level, so either the crystal takes up this defect in bulk, or a competing phase that would limit it isn't listed.", "Charges from +1 to −1 were calculated, in a supercell of 64 atoms whose images lie 10.9 Å apart. There, at one mean-value k-point, away from Γ, VASP relaxed ten defect structures with PBEsol, and then, with r²SCAN, the best at each charge that the defect held. A relaxation stops, often at its first step in the second functional, once it is predicted to gain under 4 meV more in the first or 8 meV in the second, and that gain is counted. One that runs out of steps may have up to 50 meV left. The size correction (after Kumagai and Oba) uses a static permittivity of 10.8 to 11.8 by axis, from our DFT code's perturbation theory with r²SCAN. That functional gives this crystal a direct gap of only 0.27 eV, so the permittivity is a rough one, from a coarse k-mesh that avoids the points of high symmetry.", "Aligned by the mean electrostatic potential, HSE06's valence-band top lies 0.73 eV below r²SCAN's, and its conduction-band bottom 0.31 eV above r²SCAN's, whose gap is 0.26 eV with the supercell's settings. Unless it is said below, a deep level stays put while those edges move, so its depth changes by that edge's shift.", "The formation energies and levels are from single points in our DFT code with r²SCAN, at the same k-point, on the structures that VASP relaxed: the perfect cell's and the defect's at a charge of +1. The elements' energies are our DFT code's too, as the chemical potentials are. The structures, the spins, the orbitals that decide which states count and the band masses are VASP's. So are r²SCAN's own gap and band edges above.", "The level (+1/0) is shallow: no deeper state of its electron was found by a search that began in PBEsol, and a hydrogen-like model with a calculated band mass of 0.11 free-electron masses binds it by roughly 0.012 eV.", "At a charge of +1, it has 4 O at 1.80 Å, where Zn had 4 O at 1.97 Å.", "These energies put the crystal 62 meV per atom above its competing phases of other formulas, so it is taken as level with them, which narrows the chemical potentials' range or fixes them.", "At a charge of −1 the extra electrons spread widely from each of the search's usual starting structures that settled in PBEsol, whose conduction band lies too low. So four distorted starting structures were relaxed again at a k-point where that band lies 0.90 eV higher. None gave a settled structure with those electrons localised in the gap. A DX centre isn't ruled out.", "O₂ is taken as no richer than at 1000 K and 1 bar, and all else is at 0 K. No growth is in equilibrium with so unstable a crystal. Its own atoms' chemical potentials are on average 0.06 eV higher than those that are used, and one element's may be many times that, which would shift the formation energies, but not the levels."]}, "run_times": {"this_property": ["Our DFT code, r²SCAN single point (16 atoms, 48 k-points): 9 s on 4 vCPUs (AMD EPYC 9R45).", "Our DFT code, HSE06 single point (16 atoms, 64 k-points): 3.6 min on 16 vCPUs (AMD EPYC 7R43).", "Our DFT code, r²SCAN single point with band energies (16 atoms, 72 k-points, bands at 4 k-points): 23 s on 4 vCPUs (Intel Xeon 6975P-C).", "Our DFT code, r²SCAN DFPT permittivity and Born charges with their ground state (16 atoms, 36 k-points): 8.4 min on 4 vCPUs (AMD EPYC 9R45).", "Our DFT code, r²SCAN DFPT Γ-point phonons with their ground state (16 atoms, 36 k-points): 23 min on 16 vCPUs (AMD EPYC).", "pydefect, finite-size charge corrections, 9 runs: 2 to 3 s each on 4 vCPUs (AMD EPYC), summing to 20 s.", "Our DFT code, r²SCAN single point, 2 runs (64 atoms, 1 k-point): 45 s (charged cell) and 55 s on 4 vCPUs (Intel Xeon).", "Its runs, timed or not, include those on the perfect crystal, and any on an element, but not those behind its hull of competing phases."]}}